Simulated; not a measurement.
{"formula": "Ba2SrPt", "space_group": "Pnna", "property": "surface energy and work function", "of": {"face": "(0 1 1)", "terminations": ["Ba, with Ba at 1.02 Å and Pt at 1.40 Å beneath it as cut", "Sr, with Ba at 1.24 Å beneath it as cut"]}, "method": {"name": "r²SCAN on a slab", "program": "dft", "known_error": "In our r²SCAN tests, work functions were 0.2 eV too low on average and up to 0.7 (37 faces of 16 crystals), and five elements' mean surface energies within 21% of measurement; compounds' are untested."}, "notes": ["The surface stress is rough: in our test on one face of a metal, it went from 0.8 to 1.9 N/m with the mesh and the thickness.", "The cut breaks 1.7 Sr–Pt (3.04 Å) bonds per nm², for the two new faces together.", "The slab's two sides differ, so its energy and stress are their means, and any pair of numbers is in the order of the terminations.", "The slab is bare and stoichiometric. A learned potential (PET-OMat) chose its cut and starting positions, from which r²SCAN relaxed it, with its middle held. A reconstruction may have been missed, and no other thickness was tried.", "The values leave out spin–orbit coupling."], "caution": "Some of these results are doubtful; see the notes after them.", "structure": {"cell": {"a": 7.919, "b": 7.402, "c": 13.252}, "sites": [["Ba", "8e", 0.0765, 0.229, 0.0789], ["Sr", "4d", 0.6053, 0.25, 0.25], ["Pt", "4c", 0.25, 0, 0.9096]], "relaxed_in": "r²SCAN", "starting_structure": "a calculated one from the Alexandria database", "slab": {"atoms": 32, "thickness_A": 12.9, "surface_cell": {"a": 7.92, "b": 15.18, "gamma": 90.0}}}, "values": {"mean_surface_energy_J_per_m2": 0.36, "work_function_eV": [2.28, 2.45], "mean_tensile_surface_stress_averaged_over_directions_N_per_m": 0.1, "outer_atoms_move_out_from_slab_middle_A": [{"Ba": -0.05}, {"Sr": -0.18}]}, "ground_state": {"method": "r²SCAN", "program": "dft", "energy_above_hull_meV_per_atom": 0, "magnetic_order": "none"}, "notes_on_the_results": {"notes": ["The atoms of so soft a crystal can stay where the learned potential left them, with forces under the limit, so the outer atoms' moves are unsure.", "Another cut of this face gives 0.36 J/m²."]}, "run_times": {"this_property": ["The learned potential PET-OMat, first guess at the structure, which DFT may not use (16 atoms): 13 s on 4 vCPUs (AMD EPYC).", "The learned potential PET-OMat, screening and relaxations of candidate slabs, 3 runs (at most 112 atoms): from 35 s (1 face) to 4.8 min (14 faces) on 16 vCPUs, summing to 6.1 min.", "r²SCAN relaxation in a fixed cell, 6 runs (cell with vacuum): from 64 s (16 atoms, 25 k-points, 5 steps) to 3.0 min (32 atoms, 15 k-points, 5 steps) on 16 vCPUs (Intel Xeon), summing to 14 min.", "r²SCAN single point, 10 runs: from 41 s (16 atoms, 56 k-points, cell with vacuum) to 3.2 min (32 atoms, 35 k-points, cell with vacuum) on 16 vCPUs (Intel Xeon), summing to 19 min.", "Together these used 11 vCPU-hours.", "These runs were for 6 cuts of its faces together."]}}